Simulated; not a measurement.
{"property": "formation energy and charge levels of a defect in a 2D semiconductor or insulator", "host": "monolayer GaTe (GaSe type)", "formula": "GaTe", "defect": "Ge on a site of Ga", "symbol": "Ge_Ga", "series": ["Atoms on a site of Ga, in monolayer GaTe, with what is put in changing", "Monolayers with Ge on the site of a cation, with the host changing"], "method": "Plane-wave PAW DFT in our DFT code, on a free-standing monolayer that repeats only in its plane, with no symmetry and no vibrations. r²SCAN+rVV10 made 62 rough relaxations in a cell of 36 sites at one k-point, from different sites, remade bonds, random moves and net spins, and from the lowest neutral shapes among 120 relaxations in the learned potential PET-MAD and in another. r²SCAN+rVV10 relaxed the lowest few at each charge in the main cell of 144 sites at Γ, and HSE06, which has no dispersion here, relaxed the lowest few of those, and each charge's shape at the next. r²SCAN+rVV10 also tried HSE06's lowest. rev-vdW-DF2 relaxed only r²SCAN+rVV10's lowest, or failing that HSE06's. Each of these three functionals has its own lattice, which is held. Forces were brought under 0.025 eV/Å. The charges from −2 to +2 were tried. The screened hybrid is a single point on HSE06's structure. It is r²SCAN with a share of exact exchange that follows the sheet's calculated screening, from 11% at short range to 100% at long range. Spin–orbit coupling is only in the values that name it, which are single points with any moment along the normal. Each listed charge's lowest state in the main cell was tested by our DFT code's search for lower electronic states. A charged cell is corrected to a lone defect by our own form of the dielectric-slab correction (after Komsa and others, Phys. Rev. X 4, 031044), with r²SCAN+rVV10's static polarisabilities and the far atoms' potentials.", "lab_check_and_known_error": "This kind missed its lab check for levels, sites and ionisation energies, and passed it for the type of doping. The levels were measured by tunnelling in Mo and W dichalcogenides on substrates, while these sheets are free, and are themselves uncertain by 0.1 to 0.35 eV. With spin–orbit shifts added, HSE06's one-electron levels missed 21 measured depths by 0.30 eV on average (14% of the gap, against a mark of 10%), mostly by being shallower, and ordered 87% of clearly different pairs rightly. Its charge transition levels missed 12 by 0.29 eV (15%), the screened hybrid's by 0.27 (14%), and both ordered only 55% rightly. HSE06 had the measured type of doping in 24 of 26 cases, and the site, shape or spin in 10 of 14, some of them measured on thicker crystals, and two hosts' ionisation energies missed by 3% on average. Before doubtful measurements were set aside those were 25 of 29, 10 of 15 and, for three hosts, 6%. No formation energy was checked against a measurement. In r²SCAN+rVV10, and mostly in Mo and W dichalcogenides, a cell about twice as large moved formation energies and levels by 0.02 eV on average (under 1% of the mean energy or gap), though a shallow carrier's can move by 0.2. In that functional VASP repeated 49 formation energies to 0.02 eV on average (0.7% of their mean size), and 99 levels to under 0.01 eV (0.3% of the gap). In 59 cases from across this kind, a search with three times the starts found an HSE06 state that was over 0.1 eV lower (4% of a typical gap) at 10 of 195 charges, by up to 0.85 eV, though at none in a Mo or W dichalcogenide.", "definitions": "A defect counts as named while its guests stay near their sites and no other atom leaves its own by most of a bond. Other defects of the same atoms, such as swaps, weren't searched in full. Charge transition levels are thermodynamic, between the lowest shapes and spins found at each charge, and include the weakly screened energy of charging a sheet in vacuum. Of the band gaps, only the screened hybrid's and G₀W₀'s have that energy too, so a level just beyond another method's edge (a negative depth) can be inside a free sheet's gap. The screened hybrid's depths can be a few tenths of an eV too large, as its gap is mostly wider than G₀W₀'s and lacks spin–orbit coupling. A substrate or a dielectric would narrow the gap, and make donors and acceptors shallower. A carrier spreads over the cell if its mean weight on the outer half of the atoms is over 60% of that on all. A charge that is only such a carrier isn't counted, and a method that doesn't hold a charge has no value for its levels. A defect that is positive at mid-gap acts as a donor, and one that is negative as an acceptor, while a neutral one may still be a deep trap. There two charges are given where a level lies within 0.1 eV, and a neutral defect's spread carrier counts as given up. The screening length is 2π times the in-plane polarisability. One-electron levels are Kohn–Sham eigenvalues above that method's valence band, aligned by the far atoms with no charge correction. They're among the ten bands on either side of the last filled one, less those that spread over the cell. Without spin or spin–orbit coupling each holds two electrons. HSE06's solid reservoirs have r²SCAN+rVV10's cells, which are scaled to its own minimum unless they hold layers, chains or molecules. In a limit that is rich in one of the host's elements, the monolayer sets the other's, and no further compound is considered. A method in which the monolayer is unstable against its elements has no such limits. Heights count from the bent sheet, and nearest atoms are in Å from the defect's middle, with z along the normal. Moments are Hirshfeld's. A small v is a vacancy.", "notes": ["At the charge +2, r²SCAN+rVV10 didn't hold a further hole at the defect.", "In r²SCAN+rVV10 the level to the charge -2 lies well inside the conduction band, and isn't listed."], "host_values": {"lattice_constants_Å": {"HSE06": [4.091], "r²SCAN+rVV10": [4.064], "rev-vdW-DF2": [4.107]}, "bonds_in_HSE06_Å": {"Ga–Ga": [2.45], "Ga–Te": [2.67]}, "band_gap_eV": {"HSE06": 2.17, "screened hybrid": 2.83, "r²SCAN+rVV10": 1.85, "rev-vdW-DF2": 1.45, "r²SCAN+rVV10 with spin–orbit coupling": 1.71, "G₀W₀ from r²SCAN, on HSE06's structure": 2.87}, "valence_band_from_the_vacuum_eV": {"HSE06": -5.73, "screened hybrid": -6.09, "r²SCAN+rVV10": -5.54, "rev-vdW-DF2": -5.5, "r²SCAN+rVV10 with spin–orbit coupling": -5.41}, "static_screening_length_in_r²SCAN+rVV10_Å": 44.5, "carriers_trapped_by_the_perfect_sheet": {"about": "In the same cells and methods, the sheet with no defect was searched for a pair of holes or of electrons that traps itself, from joined atoms and broken bonds, and in HSE06 for a single carrier, from a few distortions. A positive depth means that they are lower trapped than in the band, and a negative one that the state is metastable. No barrier to trapping was calculated, and none of this was checked against a measurement.", "states": [{"carriers": "a hole", "structure_in_HSE06": "No bond is made or broken. The largest moment is 0.07 μB, on Te.", "transition": "(+1/0)", "above_the_valence_band_eV": {"HSE06": -0.29, "screened hybrid": 0.07}}]}, "formation_energy_eV_per_formula_unit": {"HSE06": -0.93, "r²SCAN+rVV10": -0.72, "rev-vdW-DF2": -0.58}}, "formation_energy_when_neutral_eV": {"from diamond-structure Ge and solid Ga (Cmce)": {"HSE06": 1.66, "r²SCAN+rVV10": 1.59, "rev-vdW-DF2": 1.25}, "on the two limits": "They are lower bounds, since a guest's own compounds with the host's elements may form first, which can raise them by several eV.", "Ga-rich, with Ge from diamond-structure Ge": {"HSE06": 1.66, "r²SCAN+rVV10": 1.59, "rev-vdW-DF2": 1.25}, "Te-rich, with Ge from diamond-structure Ge": {"HSE06": 0.73, "r²SCAN+rVV10": 0.88, "rev-vdW-DF2": 0.68}}, "charge_with_the_Fermi_level_at_mid_gap": {"HSE06": "+1", "screened hybrid": "+1", "r²SCAN+rVV10": "+1", "rev-vdW-DF2": "+1 or 0"}, "charges_stable_within_the_gap": {"HSE06": [1, 0, -1], "screened hybrid": [1, 0, -1]}, "charge_transition_levels": [{"transition": "(+1/0)", "from_the_vacuum_eV": {"HSE06": -4.4, "screened hybrid": -4.46, "r²SCAN+rVV10": -4.44, "rev-vdW-DF2": -4.7, "r²SCAN+rVV10 with spin–orbit coupling": -4.44}, "above_the_valence_band_eV": {"HSE06": 1.33, "screened hybrid": 1.63, "r²SCAN+rVV10": 1.09, "rev-vdW-DF2": 0.79, "r²SCAN+rVV10 with spin–orbit coupling": 0.97}, "below_the_conduction_band_eV": {"HSE06": 0.84, "screened hybrid": 1.21, "r²SCAN+rVV10": 0.75, "rev-vdW-DF2": 0.66, "r²SCAN+rVV10 with spin–orbit coupling": 0.74}}, {"transition": "(0/-1)", "from_the_vacuum_eV": {"HSE06": -3.94, "screened hybrid": -3.93, "r²SCAN+rVV10": -3.91, "rev-vdW-DF2": -4.14, "r²SCAN+rVV10 with spin–orbit coupling": -3.91}, "above_the_valence_band_eV": {"HSE06": 1.79, "screened hybrid": 2.16, "r²SCAN+rVV10": 1.63, "rev-vdW-DF2": 1.36, "r²SCAN+rVV10 with spin–orbit coupling": 1.49}, "below_the_conduction_band_eV": {"HSE06": 0.38, "screened hybrid": 0.68, "r²SCAN+rVV10": 0.22, "rev-vdW-DF2": 0.09, "r²SCAN+rVV10 with spin–orbit coupling": 0.22}}], "agreement_of_the_methods": "HSE06, r²SCAN+rVV10 and rev-vdW-DF2 agree on the sign of the formation energy from the elements, and span 0.41 eV, or 25% of the largest. HSE06, screened hybrid, r²SCAN+rVV10 and rev-vdW-DF2 agree on its charge at mid-gap, though a level lies close to there. From the vacuum, the 4 functionals' (+1/0) levels span 0.30 eV, or 14% of HSE06's gap. From the vacuum, the 4 functionals' (0/-1) levels span 0.23 eV, or 11% of HSE06's gap.", "states": [{"charge": 1, "method": "HSE06", "net_spin_μB": 0, "structure": "One Ge lies 0.06 Å inwards from a site of Ga, with 1 Ga at 2.51 Å and 3 Te at 2.64 Å.", "Bader_charges_e": ["Ge +0.29"], "one_electron_levels_in_the_gap_eV": {"HSE06": ["1.85: empty, 60% on Te, 29% on Ga, 11% on Ge"], "r²SCAN+rVV10 with spin–orbit coupling": ["1.37 (×2): empty"]}, "charge_correction_eV": 0.66, "nearest_atoms": ["Ge 0.00 0.00 1.13", "Ga 0.00 0.00 -1.37", "Te 0.00 2.32 2.38", "Te -2.01 -1.16 2.38", "Te 2.01 -1.16 2.38", "Ga 2.03 -3.60 1.19", "Ga -4.14 0.04 1.19", "Ga -2.10 3.56 1.19", "Ga -2.04 -3.60 1.18", "Ga 2.10 3.56 1.19", "Ga 4.14 0.04 1.19"]}, {"charge": 0, "method": "HSE06", "net_spin_μB": 1, "structure": "One Ge lies 0.08 Å outwards from a site of Ga, with 1 Ga at 2.58 Å and 3 Te at 2.74 (×2) and 2.75 Å.", "largest_moments_μB": ["Te 0.14", "Ge 0.13", "Te 0.12", "Ga 0.11", "Te 0.10", "Te 0.06", "Te 0.05"], "Bader_charges_e": ["Ge +0.29"], "one_electron_levels_in_the_gap_eV": {"HSE06": ["1.37: up, filled, 61% on Te, 24% on Ga, 15% on Ge", "1.85: down, empty, 60% on Te, 29% on Ga, 11% on Ge"], "r²SCAN+rVV10 with spin–orbit coupling": ["1.15: filled", "1.42: empty"]}, "nearest_atoms": ["Ge 0.00 0.00 1.32", "Ga 0.02 0.04 -1.26", "Te 0.01 2.45 2.51", "Te 2.14 -1.19 2.54", "Te -2.14 -1.21 2.56", "Ga -2.05 -3.53 1.24", "Ga 2.06 -3.53 1.23", "Ga -2.04 3.57 1.22", "Ga 2.07 3.57 1.21", "Ga -4.10 0.02 1.23", "Ga 4.12 0.03 1.22"]}, {"charge": -1, "method": "HSE06", "net_spin_μB": 0, "structure": "One Ge lies 0.25 Å sideways from a site of Ga, with 1 Ga at 2.56 Å and 2 Te at 2.74 Å. From it, that site's other neighbours are 1 Te at 3.20 Å. The sheet bends by 0.2 Å across the cell.", "Bader_charges_e": ["Ge +0.32"], "one_electron_levels_in_the_gap_eV": {"HSE06": ["0.01 (×2): filled, 63% on Te, 36% on Ga", "1.00: filled, 60% on Te, 24% on Ga, 16% on Ge"], "r²SCAN+rVV10 with spin–orbit coupling": ["0.88 (×2): filled"]}, "charge_correction_eV": 0.66, "nearest_atoms": ["Ge 0.00 0.00 1.26", "Ga 0.52 0.30 -1.23", "Te 2.27 -0.99 2.43", "Te 0.27 2.46 2.43", "Te -2.26 -1.30 3.12", "Ga -3.83 0.01 1.48", "Ga -1.91 -3.32 1.48", "Ga -1.79 3.62 1.21", "Ga 2.25 -3.36 1.21", "Ga 2.24 3.63 1.10", "Ga 4.27 0.13 1.10", "Te -1.72 -0.99 -2.33"]}], "run_times": ["r²SCAN+rVV10 single point in our DFT code (36 atoms): 15 s on 4 vCPUs (AMD EPYC).", "r²SCAN+rVV10 rough relaxations of the search, up to eight in turn, in our DFT code, 16 runs (36 atoms): 41 to 3,390 s each on 4 vCPUs (AMD EPYC, Intel Xeon).", "relaxations with a learned potential, and not DFT (36 atoms): 12 s on one shared H100.", "relaxations with the learned potential PET-MAD, and not DFT (36 atoms): 48 s on 16 vCPUs (Intel Xeon).", "r²SCAN+rVV10 single point in our DFT code, 5 runs (144 atoms): 76 to 128 s each on 16 vCPUs (AMD EPYC).", "r²SCAN+rVV10 relaxation in our DFT code, 8 runs (144 atoms): 207 to 478 s each on 16 vCPUs (AMD EPYC, AMD EPYC 9755, Intel Xeon).", "r²SCAN+rVV10 relaxation in our DFT code, in which at least one calculation stopped for want of memory (144 atoms): 226 s on 16 vCPUs (AMD EPYC).", "r²SCAN+rVV10 relaxation in our DFT code (144 atoms): 256 s on 60 vCPUs (AMD EPYC).", "HSE06 single point in our DFT code (144 atoms): 19 s on one H200.", "HSE06 relaxation in our DFT code, 9 runs (144 atoms): 16 to 30 s each on one H100.", "HSE06 search for a lower electronic state in our DFT code, 3 runs (144 atoms): 55 to 57 s each on one H100.", "r²SCAN+rVV10 search for a lower electronic state in our DFT code, 3 runs (144 atoms): 328 to 616 s each on 16 vCPUs (AMD EPYC, Intel Xeon).", "screened hybrid single point in our DFT code (144 atoms): 62 s on one H200.", "screened hybrid single point with a search for a lower electronic state in our DFT code, 3 runs (144 atoms): 72 to 178 s each on one H100.", "rev-vdW-DF2 single point in our DFT code (144 atoms): 58 s on 16 vCPUs (AMD EPYC).", "rev-vdW-DF2 relaxation with a search for a lower electronic state in our DFT code, 3 runs (144 atoms): 171 to 561 s each on 16 vCPUs (AMD EPYC, Intel Xeon).", "r²SCAN+rVV10 spin–orbit single point in our DFT code (144 atoms): 23 s on one H200.", "r²SCAN+rVV10 spin–orbit single point with a search for a lower electronic state in our DFT code, 3 runs (144 atoms): 18 to 57 s each on one H100."]}